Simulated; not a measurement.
{"formula": "Au2O3", "space_group": "Fdd2", "property": "point defect", "of": {"defect": "interstitial O"}, "method": {"name": "HSE06 supercell at one k-point, with the atoms held where r²SCAN left them after a search in PBEsol, and corrected for its size", "program": "VASP 6.6.1, with our DFT code for the band gap and the permittivities, and pydefect 0.10.1 for the correction", "known_error": "This sort of defect wasn't checked systematically, but donors' levels deeper than 0.1 eV were 0.3 eV from measured ones on average, and anion vacancies' 0.5 eV."}, "notes": ["Charges from +2 to −2 were calculated, in a supercell of 80 atoms whose images lie 10.5 Å apart. There, at one mean-value k-point, away from Γ, VASP relaxed 21 defect structures with PBEsol, and then, with r²SCAN, the best at each charge that the defect held. A relaxation stops, often at its first step in the second functional, once it is predicted to gain under 4 meV more in the first or 8 meV in the second, and that gain is counted. One that runs out of steps may have up to 50 meV left. The size correction (after Kumagai and Oba) uses a static permittivity of 6.1 to 11.2 by axis.", "Each charge's spin was chosen at a k-point that splits degenerate levels, and in PBEsol unless another came close there, so a higher one may be the true one. Only its likeliest places were calculated, so a lower one may have been missed. Only the nearest neighbours are listed, so longer bonds may be left out.", "The remaining notes are on the crystal's structure and ground state.", "In our tests on compounds of Rh, Ir, Pd, Pt or Au with oxygen or a halogen, the gap in r²SCAN was typically 30 to 50% narrower than HSE06's, which may itself be too wide."], "caution": "Some of these results are doubtful; see the notes after them.", "values": {"host_band_gap_eV": 2.52, "stable_charges": [1, 0], "transition_levels": [{"charges": "+1/0", "above_valence_band_eV": 0.08, "below_conduction_band_eV": 2.43}]}, "structure": {"cell": {"a": 10.539, "b": 12.871, "c": 3.907}, "sites": [["Au", "16b", 0.1168, 0.2045, 0], ["O", "8a", 0, 0, 0.0648], ["O", "16b", 0.0188, 0.3321, 0.1348]], "relaxed_in": "r²SCAN", "starting_structure": "a measured one from the Crystallography Open Database"}, "ground_state": {"method": "r²SCAN", "program": "our DFT code", "energy_above_hull_meV_per_atom": 0, "magnetic_order": "none"}, "notes_on_the_results": {"notes": ["VASP then ran HSE06 on two of the defect's structures and on the perfect cell, with the atoms held. Those are the states that were stable in r²SCAN or might become so, and the hybrid hasn't tested any other charge. The valence-band top is the perfect cell's highest level, moved by r²SCAN's step from its k-point to the true top, and the gap of 2.5 eV is HSE06's by our DFT code. These values leave out spin–orbit coupling, which narrows the ground state's gap by 0.02 eV.", "As the Fermi level rises through the gap, the defect's charge goes from +1 to 0. (+1/0) lies 0.08 eV above the valence-band top and 2.43 eV below the conduction-band bottom. No negative state was found to be stable in the gap.", "Counting from the valence-band top, the study from r²SCAN's energies, in the same gap, has (+1/0) at 0.37 eV.", "At a charge of 0, it has 1 O at 1.41 Å, and one O atom has moved 0.8 Å away from it. At a charge of +1, with one unpaired electron and 55% of the atoms' spin on one O, it has 1 O at 1.39 Å.", "At a charge of +1, HSE06 leaves a force of 2.0 eV/Å, net of any in the perfect cell, on an atom, so that state might gain up to some tenths of an eV by relaxing.", "The level (+1/0) lies so near the valence-band top that the charge +1 may not be stable. HSE06 often makes so wide a gap too narrow, by a few tenths of an eV or, in the widest, by over 2 eV, so levels may lie further from one edge or both than is given, and one just inside the true gap may be missed."]}, "run_times": {"this_property": ["Our DFT code, r²SCAN single point (10 atoms, 81 k-points): 7 s on 4 vCPUs (AMD EPYC).", "Our DFT code, HSE06 single point with band energies (10 atoms, 162 k-points, bands at 3 k-points): 98 s on 16 vCPUs (AMD EPYC).", "Our DFT code, r²SCAN single point with band energies (10 atoms, 192 k-points, bands at 4 k-points): 13 s on 4 vCPUs (AMD EPYC).", "Our DFT code, r²SCAN DFPT Γ-point phonons, permittivity and Born charges with their ground state (10 atoms, 160 k-points, further k-points of its own for the field's response): 37 s on 16 vCPUs (AMD EPYC).", "pydefect, finite-size charge corrections, 18 runs: 2 to 3 s each on 4 vCPUs (AMD EPYC), summing to 40 s.", "Its runs, timed or not, include those on the perfect crystal, and the semilocal search for the defect's structures."]}}